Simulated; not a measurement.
{"subject": "A step of wet etching: the Si–N bond of Si(OH)₃–NH₂, attacked in water by water, with no further water molecules", "context": "The cluster is a free molecule that stands for one site of silicon nitride, with no lattice to hold it. The etchant is met in rinses and every aqueous bath. Clusters and etchants are crossed systematically, so this needn't be a workable etch, and one step's rate isn't a film's etch rate.", "cluster_smiles": "O[Si:1](O)(O)[NH2:2]", "etchant_smiles": "[OH2:3]", "numbered_atoms": "1 is the centre, 2 leaves it, and 3 or an atom like it attacks. Protons on N, O, S and halogens are free to move, so the names are of the starting forms.", "total_charge": 0, "method": {"search": "A learned potential (OrbMol-v2), with a correction for the solvent that we fitted to DFT, searched at random for the complexes, intermediates and saddles, with protons passing directly or by way of the other molecules. It kept only paths on which the named etchant breaks the named bond, though a water may bind the centre too, and which leave the cluster's other bonds whole. So an attack by another of the molecules, on another bond or on a capping group may be faster. Most of that search ran on a quicker network that we taught to copy the potential, which then refined the lowest. All structures are closed shells, so no path by way of radicals, or of the solid's own electrons and holes, was searched.", "structures_and_vibrations": "B3LYP-D4 in PySCF, in a C-PCM continuum of water with SMD's radii (but at least 2 Å for metals), then converged the lowest candidates, followed each saddle downhill to both its ends by relaxations in short steps, and gave the vibrations, by differences of its forces. Its basis is def2-SVP on H to F, and def2-TZVP on heavier atoms without the main groups' f functions, with diffuse functions on N, chalcogens and halogens. Every structure, vibration and energy here is from DFT or beyond. ", "energies": "Final energies are single points by PySCF, in the def2-TZVPD basis with density fitting, in SMD's continuum of water at 25 °C, with SMD18's radii for Br and I and at least 2 Å for each metal. Elements past Kr have def2's scalar-relativistic core potentials, and there is no other relativity, no spin–orbit coupling and no counterpoise correction. The second continuum is C-PCM, with 1.2 times the van der Waals radii (1.32 Å for H, and at least 2.4 Å for metals) and no surface tensions. The values in a vacuum are on the same structures. There most ions with two or more negative charges don't bind their last electrons, which only the basis holds in. CCSD(T) is a composite estimate of its basis limit in a vacuum, with ωB97M-V's solvation energy added: Hartree–Fock in quadruple zeta, MP2's correlation extrapolated from triple and quadruple zeta (both by PySCF), and Psi4's DLPNO-CCSD(T) less its local MP2 in triple zeta, with its normal cut-offs, but for a tight one on pairs and looser ones on triples. The bases are jun-cc-pV(n+d)Z for H, B to F and Al to Cl, cc-pwCVnZ for the d block, and aug-cc-pwCVnZ less its highest diffuse shell for the heavier p block, with core potentials from Cu on. The d block's outer cores and the heavier p block's d shells are correlated, and other cores are frozen. On 14 small reactions of ours, the local approximation was 0.014 eV (0.6% of their mean size) from canonical CCSD(T) on average, and at most 0.04 eV (3%), and bound every complex a little too weakly.", "charges_and_bond_orders": "Charges, Wiberg's bond orders (both in intrinsic atomic orbitals) and frontier levels are ωB97M-V's in SMD. Atoms are numbered by their lines in that point's own structure, and angles are in degrees.", "free_energies": "A free energy adds to each method's energy the zero-point and thermal terms of a rigid rotor and harmonic oscillator, with Grimme's free-rotor entropy for soft modes, at 1 mol/L. Each state is the lowest arrangement that was found for it, with no symmetry number or entropy of conformers, so values are for one bond. Changes of conformer and of hydrogen bonds, the moves of protons away from an intermediate's centre or within the reactants' and products' complexes, and a metal's uptake of water are all taken to be fast.", "barriers_and_rates": "The barrier is the largest rise in free energy along the path, from the separate reactants, their complex, or any intermediate that is reached before that rise's top. B3LYP-D4, with estimated thermal terms, judges which minima off the path are so reached. But where such a minimum seemed deep enough to raise the barrier, and its way in lay within about 30 kJ/mol of that top, ωB97M-V at 25 °C settles it for all methods. Every method's barrier is along the path that is lowest by ωB97M-V, which needn't be its own lowest. Rates are Eyring's, with no tunnelling or recrossing. The continuum is that of pure water at 25 °C at every temperature, which is a rough stand-in for a hot or concentrated bath, and its own entropy is counted in the energy. Bringing molecules together costs a gas's entropy here, so a barrier from the separate reactants probably grows too fast with temperature, by roughly 15 kJ/mol in 100 K, and these rates give no reliable activation energy."}, "known_errors": "These calculations missed their check against measurements, in every method. On 31 measured rates of molecules in water, ωB97M-V's barriers are 13 kJ/mol (17%) off on average, which is over a hundredfold in rate. It orders 49 of 53 clearly different pairs of molecules' rates rightly, but its differences are about as far off as the measured ones are large. Against 19 etch rates of Si, Ge and their compounds, each taken as one site's barrier, it's 27 kJ/mol (30%) off, and orders only 16 of 21 clear pairs rightly, so it doesn't predict selectivities. Its 22 activation energies are 30 kJ/mol (51%) too low on average. No molecule tested an oxidation, fluoride's attack on Si, or any bond of Si or Ge but Si–O, and nothing tested HfO₂, ZrO₂, a low-k film or any III–V compound but AlN. For Si–N bonds, ωB97M-V's barriers are 38 kJ/mol (40%) too low on average against six etch rates of silicon nitride, and they wrongly make it faster than silica in dilute HF. In our own tests, three new searches in place of the one, with an earlier and less thorough way of following them up, moved 102 barriers by 4 kJ/mol (6%) on average, 13 of them by over 10, and by at most 26. Converging and vibrating the structures again in a triple-zeta basis on every atom moved 21 smaller cases' barriers by 1.2 kJ/mol (1.4%) on average, and by at most 4. The forces leave out the grid's response. Adding it, on a finer grid, moved 34 structures' free energies by 0.3 kJ/mol on average (0.4% of a typical barrier), and by at most 3.", "separate_reactants": {"about": "The zero of every level is the cluster alone at 1 mol/L, and the etchant together with its waters at 55.3 mol/L, each in the continuum.", "cluster": {"centre": "Si2", "centre's_charge": 1.91, "centre's_neighbours": [{"atoms": "Si2–N1", "group": "NH₂, which leaves", "length_ang": 1.694, "bond_order": 0.83, "charge": -1.07, "hydrogen_bonds_accepted": 0}, {"atoms": "Si2–O3", "group": "OH", "length_ang": 1.649, "bond_order": 0.73, "charge": -0.92, "hydrogen_bonds_accepted": 0, "angle_from_the_leaving_atom": 118}, {"atoms": "Si2–O4", "group": "OH", "length_ang": 1.646, "bond_order": 0.74, "charge": -0.92, "hydrogen_bonds_accepted": 0, "angle_from_the_leaving_atom": 104}, {"atoms": "Si2–O5", "group": "OH", "length_ang": 1.644, "bond_order": 0.73, "charge": -0.92, "hydrogen_bonds_accepted": 0, "angle_from_the_leaving_atom": 111}], "highest_filled_eV": -10.012, "lowest_empty_eV": 0.642}, "etchant_with_its_waters": {"molecules": "H₂O", "highest_filled_eV": -11.678}}, "mechanism": "associative: the centre takes a new group, and the bond breaks afterwards", "lowest_path_found": [{"point": "the reactants' complex", "molecules": "SiH₅NO₃ + H₂O", "free_energy_at_25_C_kJ_per_mol": {"ωB97M-V": 7.2, "PBE0-D3(BJ)": 4.9, "r²SCAN-D4": 4.2, "LC-ωPBE-D3(BJ)": 8.5, "CCSD(T)": 7.9, "ωB97M-V in C-PCM": 6.0}, "energy_without_thermal_terms_by_ωB97M-V_kJ_per_mol": -17.8, "centre": "Si2", "centre's_charge": 1.9, "centre's_neighbours": [{"atoms": "Si2–N5", "group": "NH₂, which leaves", "length_ang": 1.698, "bond_order": 0.82, "charge": -1.07, "hydrogen_bonds_accepted": 0}, {"atoms": "Si2–O1", "group": "OH", "length_ang": 1.65, "bond_order": 0.73, "charge": -0.92, "hydrogen_bonds_accepted": 0, "angle_from_the_leaving_atom": 104}, {"atoms": "Si2–O3", "group": "OH", "length_ang": 1.653, "bond_order": 0.72, "charge": -0.92, "hydrogen_bonds_accepted": 0, "angle_from_the_leaving_atom": 118}, {"atoms": "Si2–O4", "group": "OH", "length_ang": 1.632, "bond_order": 0.77, "charge": -0.94, "hydrogen_bonds_accepted": 0, "angle_from_the_leaving_atom": 111}], "imaginary_modes_counted_as_real_per_cm": ["13i"]}, {"point": "saddle 1", "what": "Between the two ends of its descents, Si2–O6 forms and H8 moves from O6 to O3.", "unstable_mode_per_cm": "781i", "that_mode_mostly_changes": ["O6–H8", "O3–H8"], "free_energy_at_25_C_kJ_per_mol": {"ωB97M-V": 90.2, "PBE0-D3(BJ)": 84.7, "r²SCAN-D4": 77.0, "LC-ωPBE-D3(BJ)": 89.7, "CCSD(T)": 98.0, "ωB97M-V in C-PCM": 97.6}, "energy_without_thermal_terms_by_ωB97M-V_kJ_per_mol": 59.2, "centre": "Si2", "centre's_charge": 1.9, "centre's_neighbours": [{"atoms": "Si2–N5", "group": "NH₃, which leaves", "length_ang": 1.851, "bond_order": 0.52, "charge": -0.78, "hydrogen_bonds_accepted": 0}, {"atoms": "Si2–O1", "group": "OH", "length_ang": 1.637, "bond_order": 0.75, "charge": -0.91, "hydrogen_bonds_accepted": 0, "angle_from_the_leaving_atom": 97}, {"atoms": "Si2–O3", "group": "OH", "length_ang": 1.613, "bond_order": 0.84, "charge": -1.02, "hydrogen_bonds_accepted": 0, "angle_from_the_leaving_atom": 102}, {"atoms": "Si2–O4", "group": "OH", "length_ang": 1.638, "bond_order": 0.75, "charge": -0.92, "hydrogen_bonds_accepted": 0, "angle_from_the_leaving_atom": 97}, {"atoms": "Si2–O6", "group": "OH", "length_ang": 2.479, "bond_order": 0.17, "charge": -1.0, "hydrogen_bonds_accepted": 1, "angle_from_the_leaving_atom": 169}], "other_changing_bonds": [{"atoms": "O3–H8", "length_ang": 1.115, "bond_order": 0.52}, {"atoms": "O6–H8", "length_ang": 1.365, "bond_order": 0.31}]}, {"point": "intermediate 1", "what": "an adduct", "molecules": "SiH₇NO₄", "free_energy_at_25_C_kJ_per_mol": {"ωB97M-V": -11.9, "PBE0-D3(BJ)": -11.0, "r²SCAN-D4": -16.7, "LC-ωPBE-D3(BJ)": -11.4, "CCSD(T)": -11.0, "ωB97M-V in C-PCM": -9.8}, "energy_without_thermal_terms_by_ωB97M-V_kJ_per_mol": -62.6, "centre": "Si2", "centre's_charge": 1.87, "centre's_neighbours": [{"atoms": "Si2–N5", "group": "NH₃, which leaves", "length_ang": 1.99, "bond_order": 0.4, "charge": -0.77, "hydrogen_bonds_accepted": 0}, {"atoms": "Si2–O1", "group": "OH", "length_ang": 1.682, "bond_order": 0.69, "charge": -0.93, "hydrogen_bonds_accepted": 0, "angle_from_the_leaving_atom": 85}, {"atoms": "Si2–O3", "group": "OH", "length_ang": 1.677, "bond_order": 0.69, "charge": -0.93, "hydrogen_bonds_accepted": 0, "angle_from_the_leaving_atom": 85}, {"atoms": "Si2–O4", "group": "OH", "length_ang": 1.682, "bond_order": 0.69, "charge": -0.93, "hydrogen_bonds_accepted": 0, "angle_from_the_leaving_atom": 85}, {"atoms": "Si2–O6", "group": "OH", "length_ang": 1.735, "bond_order": 0.62, "charge": -0.95, "hydrogen_bonds_accepted": 0, "angle_from_the_leaving_atom": 177}]}, {"point": "saddle 2", "what": "Between the two ends of its descents, Si2–N5 breaks.", "unstable_mode_per_cm": "148i", "that_mode_mostly_changes": ["Si2–N5"], "free_energy_at_25_C_kJ_per_mol": {"ωB97M-V": -2.3, "PBE0-D3(BJ)": 1.4, "r²SCAN-D4": -5.0, "LC-ωPBE-D3(BJ)": 3.9, "CCSD(T)": 0.7, "ωB97M-V in C-PCM": -4.9}, "energy_without_thermal_terms_by_ωB97M-V_kJ_per_mol": -36.9, "centre": "Si2", "centre's_charge": 1.92, "centre's_neighbours": [{"atoms": "Si2–N5", "group": "NH₃, which leaves", "length_ang": 2.643, "bond_order": 0.14, "charge": -0.83, "hydrogen_bonds_accepted": 0}, {"atoms": "Si2–O1", "group": "OH", "length_ang": 1.652, "bond_order": 0.72, "charge": -0.92, "hydrogen_bonds_accepted": 0, "angle_from_the_leaving_atom": 76}, {"atoms": "Si2–O3", "group": "OH", "length_ang": 1.648, "bond_order": 0.72, "charge": -0.92, "hydrogen_bonds_accepted": 0, "angle_from_the_leaving_atom": 76}, {"atoms": "Si2–O4", "group": "OH", "length_ang": 1.666, "bond_order": 0.7, "charge": -0.94, "hydrogen_bonds_accepted": 0, "angle_from_the_leaving_atom": 177}, {"atoms": "Si2–O6", "group": "OH", "length_ang": 1.645, "bond_order": 0.74, "charge": -0.92, "hydrogen_bonds_accepted": 0, "angle_from_the_leaving_atom": 80}]}, {"point": "the products' complex", "molecules": "SiH₄O₄ + NH₃", "free_energy_at_25_C_kJ_per_mol": {"ωB97M-V": -39.4, "PBE0-D3(BJ)": -43.9, "r²SCAN-D4": -49.3, "LC-ωPBE-D3(BJ)": -38.0, "CCSD(T)": -38.1, "ωB97M-V in C-PCM": -43.1}, "energy_without_thermal_terms_by_ωB97M-V_kJ_per_mol": -69.0, "centre": "Si2", "centre's_charge": 1.94, "centre's_neighbours": [{"atoms": "Si2–N5", "group": "NH₃, which leaves", "length_ang": 3.725, "bond_order": 0, "charge": -0.81, "hydrogen_bonds_accepted": 1}, {"atoms": "Si2–O1", "group": "OH", "length_ang": 1.615, "bond_order": 0.81, "charge": -0.97, "hydrogen_bonds_accepted": 0}, {"atoms": "Si2–O3", "group": "OH", "length_ang": 1.644, "bond_order": 0.74, "charge": -0.92, "hydrogen_bonds_accepted": 0}, {"atoms": "Si2–O4", "group": "OH", "length_ang": 1.643, "bond_order": 0.73, "charge": -0.92, "hydrogen_bonds_accepted": 0}, {"atoms": "Si2–O6", "group": "OH", "length_ang": 1.643, "bond_order": 0.73, "charge": -0.92, "hydrogen_bonds_accepted": 0}]}], "barrier": {"at_25_C_kJ_per_mol": {"ωB97M-V": 90.2, "PBE0-D3(BJ)": 84.7, "r²SCAN-D4": 77.0, "LC-ωPBE-D3(BJ)": 89.7, "CCSD(T)": 98.0, "ωB97M-V in C-PCM": 97.6}, "range_over_the_methods_kJ_per_mol": 21.0, "that_range_as_percent_of_ωB97M-V's_barrier": 23, "by_ωB97M-V_it_runs": "from the separate reactants to saddle 1", "its_parts_by_ωB97M-V_kJ_per_mol": {"energy_in_a_vacuum": 112.5, "the_continuum": -53.3, "zero_point_energy": 6.6, "thermal_enthalpy": -3.7, "minus_T_times_entropy": 28.1}, "the_same_rise_by_the_structures'_B3LYP-D4_kJ_per_mol": 91.5}, "rates": [{"celsius": 25, "barrier_by_ωB97M-V_kJ_per_mol": 90.2, "log10_of_the_rate_per_second_in_pure_water": {"ωB97M-V": -3.0, "PBE0-D3(BJ)": -2.0, "r²SCAN-D4": -0.7, "LC-ωPBE-D3(BJ)": -2.9, "CCSD(T)": -4.4, "ωB97M-V in C-PCM": -4.3}}, {"celsius": 80, "barrier_by_ωB97M-V_kJ_per_mol": 95.5, "log10_of_the_rate_per_second_in_pure_water": {"ωB97M-V": -1.3, "PBE0-D3(BJ)": -0.5, "r²SCAN-D4": 0.7, "LC-ωPBE-D3(BJ)": -1.2, "CCSD(T)": -2.4, "ωB97M-V in C-PCM": -2.4}}, {"celsius": 160, "barrier_by_ωB97M-V_kJ_per_mol": 103.4, "log10_of_the_rate_per_second_in_pure_water": {"ωB97M-V": 0.5, "PBE0-D3(BJ)": 1.1, "r²SCAN-D4": 2.1, "LC-ωPBE-D3(BJ)": 0.5, "CCSD(T)": -0.5, "ωB97M-V in C-PCM": -0.4}}], "net_reaction": {"about": "That bond's reaction with the neutral reagent, between separate molecules in the continuum with no explicit water, each at 1 mol/L but for water, which is pure. Against eight measured equilibria, ωB97M-V's net reactions are 28 kJ/mol (109%) too favourable for the four in which HF replaces a borate's OH, and 6 (47%) off on average for the rest.", "smiles": "N[Si](O)(O)O + O >> N + O[Si](O)(O)O", "free_energy_at_25_C_kJ_per_mol": {"ωB97M-V": -44.4, "PBE0-D3(BJ)": -42.2, "r²SCAN-D4": -47.3, "LC-ωPBE-D3(BJ)": -41.1, "CCSD(T)": -44.9, "ωB97M-V in C-PCM": -50.0}, "energy_without_thermal_terms_by_ωB97M-V_kJ_per_mol": -36.4}, "other_saddles_or_held_points": {"about": "These are the structures' own B3LYP-D4 energies, with no thermal terms, above the reactants' complex. None is on the paths above.", "list": [{"between": ["the reactants' complex", "the products' complex"], "is_a_saddle": true, "energy_kJ_per_mol": 97.9, "changing_bonds_ang": ["Si–N 2.77", "Si–O 1.87"]}]}, "starts_in_the_search": 13831, "series": ["Si–NH₂, with NH₂ or OH on the centre, in which what changes is the number of OH groups on the centre", "Si(OH)₃ bound to N, in which what changes is the group that leaves", "M(OH)₃–NH₂, in which what changes is the element M", "Si(OH)₃–NH₂ with each etchant"], "structures_ang": {"the separate cluster": ["N -0.417 1.092 0.897", "Si 0.075 -0.104 -0.197", "O 1.586 -0.743 -0.027", "O -1.065 -1.280 -0.042", "O 0.206 0.508 -1.717", "H -0.840 0.843 1.788", "H 0.068 1.985 0.951", "H 1.810 -1.150 0.822", "H -0.874 -2.156 -0.409", "H -0.549 1.004 -2.066"], "the reactants' complex": ["O 1.669 0.715 -0.687", "Si 0.070 0.333 -0.836", "O -0.551 1.088 -2.170", "O -0.889 0.940 0.336", "N 0.060 -1.365 -0.808", "O -0.671 -0.042 2.853", "H 1.938 1.622 -0.895", "H -0.146 0.885 -3.026", "H -0.794 0.570 1.250", "H 0.773 -1.897 -1.304", "H -0.821 -1.874 -0.774", "H -0.879 -0.990 2.878", "H 0.241 0.014 3.182"], "saddle 1": ["O 1.174 1.038 -0.296", "Si -0.086 0.044 0.027", "O -0.481 -1.096 -1.043", "O -0.362 -0.231 1.618", "N -1.425 1.297 -0.225", "O 1.425 -1.919 0.125", "H 2.061 0.647 -0.297", "H 0.378 -1.736 -0.733", "H 0.182 -0.932 2.010", "H -2.358 0.906 -0.041", "H -1.328 2.119 0.385", "H -1.445 1.651 -1.191", "H 2.265 -1.788 -0.339"], "intermediate 1": ["O 1.291 1.019 -0.154", "Si 0.168 -0.224 -0.009", "O -0.537 -0.884 -1.381", "O -0.553 -0.446 1.494", "N -1.181 1.221 -0.234", "O 1.312 -1.522 0.116", "H 2.209 0.714 -0.174", "H -0.124 -1.714 -1.658", "H -0.202 -1.205 1.982", "H -1.083 1.699 -1.134", "H -2.139 0.862 -0.190", "H -1.100 1.939 0.492", "H 1.939 -1.458 0.850"], "saddle 2": ["O -0.218 1.555 -0.313", "Si 0.070 0.265 0.678", "O -1.210 -0.760 0.851", "O 0.168 0.893 2.218", "N -0.195 -0.822 -1.716", "O 1.559 -0.408 0.491", "H -0.391 2.387 0.153", "H -1.532 -0.850 1.761", "H 0.952 1.415 2.439", "H 0.376 -0.450 -2.479", "H -1.163 -0.576 -1.933", "H 1.722 -0.808 -0.376", "H -0.137 -1.842 -1.773"], "the products' complex": ["O -0.103 -0.292 -1.006", "Si 1.198 0.184 -0.175", "O 2.368 0.309 -1.323", "O 0.984 1.583 0.660", "N -2.456 -0.428 0.211", "O 1.639 -0.828 1.042", "H -1.015 -0.348 -0.529", "H 3.262 0.548 -1.035", "H 0.692 2.363 0.166", "H -2.958 0.463 0.177", "H -2.362 -0.673 1.200", "H -3.072 -1.129 -0.208", "H 1.824 -1.752 0.819"]}, "run_times": ["search by a learned potential (OrbMol-v2) plus a model of solvation (13 atoms): 1,049 s on 16 vCPUs (AMD EPYC).", "convergence of saddles, with the descents to their ends, by B3LYP-D4 in C-PCM water, in PySCF, 3 runs (13 atoms): 192 to 281 s each on 4 vCPUs (AMD EPYC).", "relaxation of the lowest candidates by B3LYP-D4 in C-PCM water, in PySCF, 7 runs (3 to 13 atoms): 17 to 224 s each on 4 vCPUs (AMD EPYC, Intel Xeon).", "vibrations by B3LYP-D4 in C-PCM water, in PySCF, 9 runs (3 to 13 atoms): 7 to 392 s each on 4 vCPUs (AMD EPYC).", "def2-TZVPD single points in PySCF, in four functionals in SMD water, and in ωB97M-V also in C-PCM and a vacuum, 10 runs (3 to 13 atoms): 14 to 182 s each on 4 vCPUs (AMD EPYC, Intel Xeon).", "search by a learned potential (OrbMol-v2) plus a model of solvation, 4 runs (3 to 10 atoms): 10 to 237 s each on 4 vCPUs (AMD EPYC)."]}